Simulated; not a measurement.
{"material": "LaSi on BeTe(001)", "family": "semiconductors under one contact", "design": {"semiconductor": "BeTe", "face": "(001)", "contact": "LaSi"}, "name": "LaSi on BeTe(001)", "semiconductor": "BeTe", "semiconductor_face": "(001)", "contact": "LaSi", "contact_structure": "FeB type", "contact_space_group": "Pnma", "spin": "none, so any magnetic order is left out", "terminating_element": null, "segregated_element": null, "method": "Periodic cells of alternating semiconductor and contact, each with two interfaces and its own orientation of the contact, which takes the strain. The learned potential PET-MAD chose each cell's endings and arrangement. Our DFT code then relaxed all but the semiconductor's middle in r²SCAN (PAW, 480 eV). A barrier joins r²SCAN's Fermi level to the bulk's HSE06 band edges through the electrostatic potential in that middle, with spin–orbit coupling in the valence edge. It and the interface energy are means of the cell's two interfaces. The interface energy is against the bulk semiconductor and the strained contact, whose strain energy is the learned potential's, at the chemical potentials given, which are in the middle of any range that is left free, and against the pure element for any added atoms. That with no reservoir has each cell at the potentials that favour it least, of those that the two crystals allow. A relaxation has settled once its forces are under 0.12 eV/Å and the next step promises under 0.03 eV, or once they are under 0.35 eV/Å and two steps have gained under 0.03 eV.", "check_against_measurements": {"summary": "The calculated electron barriers were compared with 84 published values, for cleanly laid metals and a few silicides on 16 semiconductors, and their difference between two semiconductors under one contact was 0.42 eV off (root mean square), or 0.38 eV without two partly finished cases. Diamond, SiC, GaN and ZnO were then set aside, as their barriers had been 0.6 to 1.2 eV off in separate checks of changing the contact, and on the other eleven it was 0.30 eV off, against 0.58 eV for predicting none, with barriers that were 0.16 eV too low on average, and nearly 0.4 eV on ZnS, ZnTe and CdTe. The difference between two contacts on one III–V crystal was worse than predicting none, and so was that between two nitrides or other such compounds on Si or Ge. On Ge, counting a later comparison, six of the seven contacts that were calculated under 0.35 eV measure 0.49 to 0.60. The ordered alloys, InAs, GaSb, AlSb, AlP, BP, BAs, BeTe, CdSe, the polar faces of CdS, compound contacts on any of these but Si and Ge, hole barriers, interface energies and the effect of changing the face are unchecked.", "properties": {"electron barrier": {"bar": "missed, with an error in a change of 0.42 eV, against a bar of 0.40 and 1.50 for predicting no change, once two partly finished cases are counted", "least_change_taken_as_resolved": "0.45 eV"}}, "failed": {"a barrier's change between two contacts on one III–V crystal": "an error in a change of 0.22 eV, against a bar of 0.40 and 0.17 for predicting no change", "a barrier's change between two nitrides or other such compounds on Si or Ge": "an error in a change of 0.36 eV, against a bar of 0.40 and 0.26 for predicting no change"}}, "notes": ["every interface is clean and at 0 K; the search lets the outer 3 to 4 Å of each crystal mix, which for a reactive metal can take up most or all of the contact, as that may be only 11 Å thick", "the search is short and can miss the lowest arrangement, and the barriers have no image lowering or band bending", "the k-mesh is shifted to leave out the zone's centre, so states at a band's very edge aren't sampled; a negative barrier means that the Fermi level lies in the band, and its size is rough", "VASP supplied the band edges' small steps from the k-mesh to the true extrema, and the spin–orbit shift"], "caution": "Some of these results are doubtful; see the notes after them.", "electron_barrier_eV": 1.28, "hole_barrier_eV": 1.13, "hse06_band_gap_eV": 2.41, "interface_energy_J_per_m2": -0.53, "interface_energy_with_no_reservoir_J_per_m2": 0.13, "values_are": "means over the cells", "cells_without_a_result": 0, "barrier_standard_error_eV": 0.5, "barrier_standard_error_is": "from these cells' scatter", "chemical_potentials_against_the_elements_eV": {"Be": -0.47, "Te": -0.47, "La": -0.8, "Si": -0.8}, "cells": [{"contact_face": "(100)", "contact_strains_percent": [-0.2, -1.1], "area_angstrom2": 96.1, "formula": "Be48La32Si24Te54", "electron_barrier_eV": 0.77, "hole_barrier_eV": 1.64, "interface_energy_J_per_m2": -0.5, "k_mesh": [4, 2, 1], "largest_force_eV_per_angstrom": 0.118, "relaxation_settled": true, "thickest_mixed_layer_angstrom": 0.0, "contact_atoms": 56, "contact_atoms_over_3.6_angstrom_from_the_semiconductors": 40, "structure_from_the_learned_potential": {"lattice_angstrom": [[8.005, 0.0, 0.0], [0.0, 12.007, 0.0], [-2.003, 2.734, 39.824]], "species": ["Si", "Si", "Si", "Si", "Si", "Si", "Si", "Si", "La", "La", "La", "La", "La", "La", "La", "La", "Te", "Te", "Te", "Te", "Te", "Te", "Be", "Be", "Be", "Be", "Be", "Be", "Te", "Te", "Te", "Te", "Te", "Te", "Be", "Be", "Be", "Be", "Be", "Be", "Te", "Te", "Te", "Te", "Te", "Te", "Be", "Be", "Be", "Be", "Be", "Be", "Te", "Te", "Te", "Te", "Te", "Te", "Be", "Be", "Be", "Be", "Be", "Be", "Te", "Te", "Te", "Te", "Te", "Te", "Be", "Be", "Be", "Be", "Be", "Be", "Te", "Te", "Te", "Te", "Te", "Te", "Be", "Be", "Be", "Be", "Be", "Be", "Te", "Te", "Te", "Te", "Te", "Te", "Be", "Be", "Be", "Be", "Be", "Be", "Te", "Te", "Te", "Te", "Te", "Te", "Be", "Be", "Be", "Be", "Be", "Be", "Te", "Te", "Te", "Te", "Te", "Te", "La", "La", "La", "La", "La", "La", "La", "La", "Si", "Si", "Si", "Si", "Si", "Si", "Si", "Si", "La", "La", "La", "La", "La", "La", "La", "La", "Si", "Si", "Si", "Si", "Si", "Si", "Si", "Si", "La", "La", "La", "La", "La", "La", "La", "La"], "cartesian_positions_angstrom": [[2.004, 0.196, -16.135], [6.006, 0.196, -16.135], [2.005, 6.408, -15.782], [6.007, 6.408, -15.782], [4.006, 5.024, -15.359], [8.008, 5.023, -15.359], [0.003, 10.918, -15.379], [4.005, 10.918, -15.379], [4.005, 2.035, -14.836], [0.003, 2.035, -14.836], [8.01, 7.969, -14.02], [4.008, 7.969, -14.02], [6.004, 4.45, -13.029], [2.002, 4.45, -13.029], [2.001, 11.611, -13.016], [6.003, 11.611, -13.016], [4.006, 2.012, -11.54], [0.004, 2.012, -11.54], [4.002, 9.832, -11.272], [8.004, 9.832, -11.272], [8.006, 6.18, -11.248], [4.004, 6.18, -11.248], [6.008, 2.003, -9.982], [2.006, 2.003, -9.981], [2.001, 9.978, -9.836], [6.004, 9.978, -9.837], [6.006, 6.029, -9.816], [2.003, 6.029, -9.816], [6.007, 0.025, -8.543], [2.005, 0.025, -8.543], [6.008, 3.973, -8.534], [2.005, 3.972, -8.534], [6.006, 8.008, -8.418], [2.004, 8.008, -8.418], [4.005, 0.021, -7.09], [8.007, 0.021, -7.091], [8.007, 3.983, -7.084], [4.005, 3.983, -7.084], [4.004, 8.007, -7.02], [8.006, 8.007, -7.02], [4.004, 2.0, -5.678], [4.004, 5.982, -5.671], [4.004, 10.028, -5.672], [0.001, 2.0, -5.678], [0.001, 5.982, -5.671], [0.001, 10.028, -5.673], [6.004, 10.006, -4.245], [6.004, 2.001, -4.245], [6.004, 6.004, -4.245], [2.001, 10.006, -4.245], [2.001, 2.001, -4.245], [2.001, 6.004, -4.245], [6.004, 12.007, -2.83], [6.004, 4.002, -2.83], [6.004, 8.005, -2.83], [2.001, 12.007, -2.83], [2.001, 4.002, -2.83], [2.001, 8.005, -2.83], [0.0, 8.005, -1.415], [0.0, 0.0, -1.415], [0.0, 4.002, -1.415], [4.002, 8.005, -1.415], [4.002, 0.0, -1.415], [4.002, 4.002, -1.415], [0.0, 10.006, 0.0], [0.0, 2.001, 0.0], [0.0, 6.004, 0.0], [4.002, 10.006, 0.0], [4.002, 2.001, 0.0], [4.002, 6.004, 0.0], [2.001, 6.004, 1.415], [2.001, 10.006, 1.415], [2.001, 2.001, 1.415], [6.004, 6.004, 1.415], [6.004, 10.006, 1.415], [6.004, 2.001, 1.415], [2.001, 8.005, 2.83], [2.001, 12.007, 2.83], [2.001, 4.002, 2.83], [6.004, 8.005, 2.83], [6.004, 12.007, 2.83], [6.004, 4.002, 2.83], [4.002, 4.002, 4.245], [4.002, 8.005, 4.245], [4.002, 0.0, 4.245], [8.005, 4.002, 4.245], [8.005, 8.005, 4.245], [8.005, 0.0, 4.245], [4.002, 6.002, 5.684], [4.001, 9.986, 5.667], [4.001, 2.018, 5.667], [-0.0, 6.002, 5.684], [-0.001, 9.986, 5.667], [8.003, 2.018, 5.666], [1.999, 2.028, 7.055], [6.001, 2.028, 7.055], [1.999, 9.977, 7.055], [6.001, 9.977, 7.055], [2.0, 6.003, 7.084], [6.002, 6.002, 7.084], [1.999, -0.003, 8.41], [6.001, -0.003, 8.41], [2.0, 4.023, 8.538], [6.002, 7.979, 8.542], [6.002, 4.022, 8.538], [1.999, 7.979, 8.542], [3.999, -0.005, 9.744], [-0.004, -0.005, 9.744], [3.999, 8.037, 9.945], [8.001, 8.037, 9.945], [-0.003, 3.979, 9.941], [4.0, 3.979, 9.941], [-0.005, 10.11, 11.28], [3.998, 10.11, 11.28], [4.001, 1.892, 11.271], [-0.002, 1.893, 11.27], [4.002, 5.994, 11.537], [-0.0, 5.993, 11.536], [1.998, 8.365, 13.03], [6.0, 8.365, 13.03], [6.002, 3.597, 13.048], [2.0, 3.597, 13.048], [0.001, 0.032, 14.018], [4.004, 0.032, 14.018], [0.002, 5.958, 14.844], [4.004, 5.957, 14.844], [-0.001, 9.07, 15.388], [4.001, 9.07, 15.388], [0.0, 2.97, 15.368], [4.003, 2.97, 15.368], [2.002, 1.576, 15.771], [6.005, 1.576, 15.771], [6.004, 7.779, 16.153], [2.002, 7.779, 16.153], [1.999, 4.576, 17.264], [2.0, 10.706, 17.186], [6.002, 4.576, 17.264], [6.002, 10.706, 17.186], [4.004, 7.706, 18.5], [4.004, 1.63, 18.295], [0.002, 7.706, 18.5], [0.001, 1.63, 18.295], [4.002, 4.683, 19.639], [4.002, 10.684, 19.647], [-0.001, 4.683, 19.639], [-0.0, 10.684, 19.647], [2.0, 6.033, 20.195], [2.0, 0.041, 20.168], [6.002, 6.033, 20.195], [6.003, 0.041, 20.168], [2.002, 3.022, 21.34], [2.001, 9.102, 21.526], [6.005, 3.022, 21.34], [6.003, 9.102, 21.526], [4.001, 6.148, 22.576], [4.003, 0.022, 22.63], [-0.001, 6.148, 22.576], [0.0, 0.022, 22.63]]}, "structure_relaxed_in_r2scan": {"lattice_angstrom": [[8.005, 0.0, 0.0], [0.0, 12.007, 0.0], [-2.001, 2.537, 40.032]], "species": ["Si", "Si", "Si", "Si", "Si", "Si", "Si", "Si", "La", "La", "La", "La", "La", "La", "La", "La", "Te", "Te", "Te", "Te", "Te", "Te", "Be", "Be", "Be", "Be", "Be", "Be", "Te", "Te", "Te", "Te", "Te", "Te", "Be", "Be", "Be", "Be", "Be", "Be", "Te", "Te", "Te", "Te", "Te", "Te", "Be", "Be", "Be", "Be", "Be", "Be", "Te", "Te", "Te", "Te", "Te", "Te", "Be", "Be", "Be", "Be", "Be", "Be", "Te", "Te", "Te", "Te", "Te", "Te", "Be", "Be", "Be", "Be", "Be", "Be", "Te", "Te", "Te", "Te", "Te", "Te", "Be", "Be", "Be", "Be", "Be", "Be", "Te", "Te", "Te", "Te", "Te", "Te", "Be", "Be", "Be", "Be", "Be", "Be", "Te", "Te", "Te", "Te", "Te", "Te", "Be", "Be", "Be", "Be", "Be", "Be", "Te", "Te", "Te", "Te", "Te", "Te", "La", "La", "La", "La", "La", "La", "La", "La", "Si", "Si", "Si", "Si", "Si", "Si", "Si", "Si", "La", "La", "La", "La", "La", "La", "La", "La", "Si", "Si", "Si", "Si", "Si", "Si", "Si", "Si", "La", "La", "La", "La", "La", "La", "La", "La"], "cartesian_positions_angstrom": [[2.002, 0.394, -16.16], [6.005, 0.394, -16.16], [2.003, 6.532, -15.93], [6.005, 6.532, -15.93], [4.004, 5.11, -15.501], [8.006, 5.11, -15.501], [0.001, 11.012, -15.421], [4.003, 11.012, -15.421], [4.003, 2.174, -14.753], [0.001, 2.174, -14.752], [8.007, 8.002, -14.052], [4.004, 8.002, -14.052], [6.004, 4.285, -13.17], [2.002, 4.285, -13.17], [2.002, 11.69, -13.066], [6.004, 11.69, -13.066], [4.003, 1.98, -11.451], [0.001, 1.98, -11.451], [4.003, 9.872, -11.27], [8.005, 9.872, -11.27], [8.005, 6.088, -11.344], [4.003, 6.088, -11.344], [6.004, 1.98, -9.957], [2.002, 1.98, -9.957], [2.001, 9.966, -9.847], [6.004, 9.966, -9.847], [6.004, 5.994, -9.895], [2.002, 5.994, -9.895], [6.004, -0.001, -8.498], [2.002, -0.001, -8.498], [6.004, 3.975, -8.518], [2.002, 3.975, -8.518], [6.004, 7.971, -8.45], [2.002, 7.971, -8.45], [4.003, 0.001, -7.076], [8.005, 0.001, -7.076], [8.005, 3.987, -7.089], [4.003, 3.987, -7.089], [4.003, 7.987, -7.049], [8.005, 7.987, -7.049], [4.003, 1.999, -5.662], [4.003, 5.984, -5.658], [4.003, 10.005, -5.66], [0.0, 1.999, -5.662], [0.0, 5.984, -5.658], [0.0, 10.005, -5.66], [6.004, 10.006, -4.245], [6.004, 2.001, -4.245], [6.004, 6.004, -4.245], [2.001, 10.006, -4.245], [2.001, 2.001, -4.245], [2.001, 6.004, -4.245], [6.004, 12.007, -2.83], [6.004, 4.002, -2.83], [6.004, 8.005, -2.83], [2.001, 12.007, -2.83], [2.001, 4.002, -2.83], [2.001, 8.005, -2.83], [0.0, 8.005, -1.415], [0.0, 0.0, -1.415], [0.0, 4.002, -1.415], [4.002, 8.005, -1.415], [4.002, 0.0, -1.415], [4.002, 4.002, -1.415], [0.0, 10.006, 0.0], [0.0, 2.001, 0.0], [0.0, 6.004, 0.0], [4.002, 10.006, 0.0], [4.002, 2.001, 0.0], [4.002, 6.004, 0.0], [2.001, 6.004, 1.415], [2.001, 10.006, 1.415], [2.001, 2.001, 1.415], [6.004, 6.004, 1.415], [6.004, 10.006, 1.415], [6.004, 2.001, 1.415], [2.001, 8.005, 2.83], [2.001, 12.007, 2.83], [2.001, 4.002, 2.83], [6.004, 8.005, 2.83], [6.004, 12.007, 2.83], [6.004, 4.002, 2.83], [4.002, 4.002, 4.245], [4.002, 8.005, 4.245], [4.002, 0.0, 4.245], [8.005, 4.002, 4.245], [8.005, 8.005, 4.245], [8.005, 0.0, 4.245], [4.002, 6.011, 5.658], [4.002, 10.01, 5.657], [4.002, 2.016, 5.646], [-0.0, 6.011, 5.657], [-0.0, 10.01, 5.657], [8.005, 2.016, 5.646], [2.001, 2.039, 7.05], [6.004, 2.039, 7.05], [2.001, 10.027, 7.068], [6.004, 10.027, 7.068], [2.001, 6.023, 7.069], [6.004, 6.023, 7.069], [2.002, 0.048, 8.445], [6.004, 0.048, 8.445], [2.002, 4.033, 8.483], [6.004, 8.024, 8.489], [6.004, 4.033, 8.483], [2.001, 8.024, 8.489], [4.003, 0.074, 9.831], [0.0, 0.074, 9.831], [4.003, 8.061, 9.906], [8.005, 8.061, 9.906], [0.0, 4.036, 9.901], [4.003, 4.036, 9.901], [-0.0, 10.133, 11.264], [4.002, 10.133, 11.265], [4.003, 2.019, 11.326], [0.0, 2.019, 11.326], [4.002, 6.036, 11.406], [0.0, 6.036, 11.406], [2.002, 8.336, 13.021], [6.004, 8.336, 13.021], [6.005, 3.745, 13.175], [2.002, 3.745, 13.175], [0.002, 0.036, 14.051], [4.004, 0.036, 14.051], [0.002, 5.856, 14.716], [4.004, 5.856, 14.716], [0.001, 9.041, 15.368], [4.003, 9.041, 15.368], [0.002, 2.931, 15.468], [4.004, 2.931, 15.468], [2.003, 1.499, 15.899], [6.005, 1.499, 15.899], [6.005, 7.634, 16.098], [2.002, 7.634, 16.098], [2.003, 4.571, 17.341], [2.003, 10.638, 17.184], [6.005, 4.571, 17.341], [6.005, 10.638, 17.184], [4.004, 7.626, 18.488], [4.004, 1.57, 18.401], [0.002, 7.626, 18.488], [0.002, 1.57, 18.401], [4.004, 4.591, 19.717], [4.004, 10.594, 19.698], [0.002, 4.59, 19.717], [0.002, 10.593, 19.698], [2.003, 6.014, 20.272], [2.003, -0.004, 20.284], [6.005, 6.014, 20.272], [6.005, -0.004, 20.284], [2.003, 2.964, 21.49], [2.003, 9.02, 21.592], [6.005, 2.964, 21.49], [6.005, 9.02, 21.592], [4.004, 6.006, 22.652], [4.004, -0.063, 22.797], [0.002, 6.006, 22.652], [0.002, -0.063, 22.797]]}}, {"contact_face": "(001)", "contact_strains_percent": [-0.2, -5.8], "area_angstrom2": 64.1, "formula": "Be32La24Si22Te38", "electron_barrier_eV": 1.78, "hole_barrier_eV": 0.63, "interface_energy_J_per_m2": -0.57, "rough_electron_barriers_at_the_semiconductors_upper_and_lower_faces_from_the_field_in_its_middle_eV": [1.92, 1.64], "k_mesh": [4, 4, 1], "largest_force_eV_per_angstrom": 0.044, "relaxation_settled": true, "thickest_mixed_layer_angstrom": 1.5, "contact_atoms": 46, "contact_atoms_over_3.6_angstrom_from_the_semiconductors": 33, "structure_from_the_learned_potential": {"lattice_angstrom": [[8.005, 0.0, 0.0], [0.0, 8.005, 0.0], [2.089, 2.455, 44.684]], "species": ["La", "La", "Si", "Si", "Si", "Te", "Si", "Si", "La", "La", "La", "La", "Te", "Te", "Te", "Te", "Be", "Be", "Be", "Be", "Te", "Te", "Te", "Te", "Be", "Be", "Be", "Be", "Te", "Te", "Te", "Te", "Be", "Be", "Be", "Be", "Te", "Te", "Te", "Te", "Be", "Be", "Be", "Be", "Te", "Te", "Te", "Te", "Be", "Be", "Be", "Be", "Te", "Te", "Te", "Te", "Be", "Be", "Be", "Be", "Te", "Te", "Te", "Te", "Be", "Be", "Be", "Be", "Te", "Te", "Te", "Te", "Be", "Be", "Be", "Be", "Te", "Te", "Te", "Te", "La", "La", "La", "Te", "Si", "La", "Si", "Si", "Si", "Si", "La", "La", "La", "La", "Si", "Si", "Si", "Si", "La", "La", "La", "La", "Si", "Si", "Si", "Si", "La", "La", "La", "La", "Si", "Si", "Si", "Si", "La", "La"], "cartesian_positions_angstrom": [[7.994, 8.175, -17.036], [3.993, 8.073, -17.154], [1.998, 5.902, -16.259], [5.978, 5.901, -16.259], [7.985, 2.098, -14.915], [3.985, 2.137, -14.948], [7.992, 5.958, -14.95], [3.99, 5.98, -14.913], [1.939, 7.996, -13.453], [6.046, 8.0, -13.455], [1.918, 4.048, -13.439], [6.057, 4.049, -13.44], [8.008, 1.993, -11.382], [4.005, 1.998, -11.376], [4.003, 6.017, -11.376], [-0.0, 6.022, -11.364], [5.998, 1.994, -9.896], [2.011, 1.995, -9.895], [2.021, 6.011, -9.881], [5.985, 6.011, -9.88], [6.006, 0.003, -8.488], [2.005, 0.003, -8.489], [2.003, 4.0, -8.501], [6.009, 3.999, -8.501], [4.004, 0.003, -7.066], [4.004, 4.003, -7.076], [8.007, 0.001, -7.068], [8.007, 4.003, -7.074], [4.004, 6.002, -5.666], [4.004, 2.003, -5.665], [0.001, 6.002, -5.666], [0.001, 2.002, -5.665], [6.004, 2.001, -4.245], [6.004, 6.004, -4.245], [2.001, 2.001, -4.245], [2.001, 6.004, -4.245], [6.004, 4.002, -2.83], [6.004, 8.005, -2.83], [2.001, 4.002, -2.83], [2.001, 8.005, -2.83], [0.0, 0.0, -1.415], [0.0, 4.002, -1.415], [4.002, 0.0, -1.415], [4.002, 4.002, -1.415], [0.0, 2.001, 0.0], [0.0, 6.004, 0.0], [4.002, 2.001, 0.0], [4.002, 6.004, 0.0], [2.001, 6.004, 1.415], [2.001, 2.001, 1.415], [6.004, 6.004, 1.415], [6.004, 2.001, 1.415], [2.001, 8.005, 2.83], [2.001, 4.002, 2.83], [6.004, 8.005, 2.83], [6.004, 4.002, 2.83], [4.002, 4.002, 4.245], [4.002, 0.0, 4.245], [8.005, 4.002, 4.245], [8.005, 0.0, 4.245], [4.002, 5.994, 5.655], [3.992, 2.01, 5.63], [0.003, 5.999, 5.688], [0.0, 2.0, 5.663], [5.976, 2.024, 7.043], [2.016, 2.002, 7.069], [2.027, 5.999, 7.098], [5.981, 5.985, 7.1], [5.946, 0.036, 8.436], [2.05, 0.012, 8.493], [2.031, 3.98, 8.508], [5.984, 3.964, 8.527], [7.959, 0.07, 9.756], [0.032, 3.972, 9.899], [3.983, 3.889, 9.986], [4.051, 8.009, 9.995], [7.873, 6.1, 11.109], [0.064, 1.94, 11.292], [4.036, 5.928, 11.349], [4.038, 1.97, 11.584], [1.957, 7.723, 12.867], [6.072, 6.17, 13.812], [6.368, 2.123, 13.991], [0.841, 4.602, 14.044], [4.129, 0.1, 15.291], [2.658, 2.704, 15.509], [0.196, 0.315, 15.381], [5.81, 3.445, 16.499], [6.14, 7.839, 16.595], [2.112, 7.942, 16.753], [0.094, 5.526, 16.929], [4.038, 5.662, 17.06], [-0.012, 1.698, 18.227], [4.173, 1.596, 18.382], [6.037, 4.016, 18.774], [2.105, 3.874, 18.592], [0.114, 4.507, 19.942], [4.033, 4.521, 19.998], [6.102, 6.88, 19.903], [2.066, 6.862, 19.896], [6.087, 2.812, 21.612], [2.07, 2.808, 21.614], [0.076, 0.509, 21.588], [4.081, 0.509, 21.582], [6.081, 7.932, 22.869], [2.074, 7.931, 22.847], [0.079, 5.633, 23.107], [4.078, 5.641, 23.117], [0.1, 1.352, 24.72], [4.051, 1.354, 24.716], [6.078, 3.78, 24.628], [2.075, 3.797, 24.649], [0.065, 4.294, 25.909], [4.088, 4.29, 25.91], [6.078, 6.396, 27.062], [2.076, 6.322, 27.236]]}, "structure_relaxed_in_r2scan": {"lattice_angstrom": [[8.005, 0.0, 0.0], [0.0, 8.005, 0.0], [2.086, 2.513, 44.846]], "species": ["La", "La", "Si", "Si", "Si", "Te", "Si", "Si", "La", "La", "La", "La", "Te", "Te", "Te", "Te", "Be", "Be", "Be", "Be", "Te", "Te", "Te", "Te", "Be", "Be", "Be", "Be", "Te", "Te", "Te", "Te", "Be", "Be", "Be", "Be", "Te", "Te", "Te", "Te", "Be", "Be", "Be", "Be", "Te", "Te", "Te", "Te", "Be", "Be", "Be", "Be", "Te", "Te", "Te", "Te", "Be", "Be", "Be", "Be", "Te", "Te", "Te", "Te", "Be", "Be", "Be", "Be", "Te", "Te", "Te", "Te", "Be", "Be", "Be", "Be", "Te", "Te", "Te", "Te", "La", "La", "La", "Te", "Si", "La", "Si", "Si", "Si", "Si", "La", "La", "La", "La", "Si", "Si", "Si", "Si", "La", "La", "La", "La", "Si", "Si", "Si", "Si", "La", "La", "La", "La", "Si", "Si", "Si", "Si", "La", "La"], "cartesian_positions_angstrom": [[7.99, 8.232, -17.063], [3.988, 8.118, -17.208], [1.993, 5.923, -16.397], [5.982, 5.924, -16.4], [7.99, 2.091, -14.856], [3.987, 2.135, -14.956], [7.989, 5.988, -15.0], [3.987, 6.001, -14.969], [1.939, 8.002, -13.478], [6.036, 8.002, -13.48], [1.922, 4.036, -13.478], [6.054, 4.036, -13.478], [8.004, 1.996, -11.356], [4.002, 1.995, -11.36], [4.001, 6.014, -11.387], [-0.002, 6.016, -11.377], [5.999, 1.995, -9.887], [2.004, 1.996, -9.887], [2.019, 6.01, -9.894], [5.982, 6.01, -9.894], [6.004, -0.002, -8.485], [2.0, -0.002, -8.485], [2.001, 4.005, -8.496], [6.004, 4.005, -8.496], [4.002, -0.002, -7.069], [4.002, 4.004, -7.076], [8.004, -0.002, -7.069], [8.004, 4.004, -7.076], [4.002, 6.002, -5.66], [4.002, 2.002, -5.664], [0.0, 6.002, -5.66], [0.0, 2.002, -5.663], [6.004, 2.001, -4.245], [6.004, 6.004, -4.245], [2.001, 2.001, -4.245], [2.001, 6.004, -4.245], [6.004, 4.002, -2.83], [6.004, 8.005, -2.83], [2.001, 4.002, -2.83], [2.001, 8.005, -2.83], [0.0, 0.0, -1.415], [0.0, 4.002, -1.415], [4.002, 0.0, -1.415], [4.002, 4.002, -1.415], [0.0, 2.001, 0.0], [0.0, 6.004, 0.0], [4.002, 2.001, 0.0], [4.002, 6.004, 0.0], [2.001, 6.004, 1.415], [2.001, 2.001, 1.415], [6.004, 6.004, 1.415], [6.004, 2.001, 1.415], [2.001, 8.005, 2.83], [2.001, 4.002, 2.83], [6.004, 8.005, 2.83], [6.004, 4.002, 2.83], [4.002, 4.002, 4.245], [4.002, 0.0, 4.245], [8.005, 4.002, 4.245], [8.005, 0.0, 4.245], [4.008, 5.995, 5.653], [4.001, 2.01, 5.625], [0.006, 5.999, 5.683], [0.004, 2.001, 5.656], [5.984, 2.018, 7.036], [2.025, 2.0, 7.052], [2.03, 5.999, 7.091], [5.99, 5.982, 7.093], [5.947, 0.035, 8.426], [2.049, 0.022, 8.475], [2.043, 3.973, 8.493], [6.001, 3.959, 8.515], [7.959, 0.075, 9.738], [0.049, 3.947, 9.883], [4.003, 3.881, 9.968], [4.055, 8.013, 9.974], [7.937, 6.094, 11.063], [0.095, 1.926, 11.295], [4.034, 5.927, 11.32], [4.045, 1.968, 11.571], [1.978, 7.702, 12.892], [6.126, 6.342, 13.702], [6.368, 2.248, 13.954], [0.84, 4.609, 14.03], [4.106, 0.082, 15.237], [2.599, 2.68, 15.525], [0.159, 0.342, 15.358], [5.86, 3.275, 16.594], [6.106, 7.838, 16.602], [2.083, 7.898, 16.759], [0.038, 5.52, 16.918], [4.058, 5.585, 16.939], [-0.012, 1.69, 18.267], [4.131, 1.593, 18.42], [6.031, 4.015, 18.793], [2.103, 3.904, 18.609], [0.095, 4.518, 20.002], [4.028, 4.547, 20.052], [6.096, 6.884, 19.914], [2.054, 6.856, 19.917], [6.071, 2.82, 21.666], [2.062, 2.817, 21.668], [0.058, 0.504, 21.631], [4.075, 0.509, 21.61], [6.076, 7.927, 22.962], [2.071, 7.933, 22.92], [0.076, 5.609, 23.102], [4.059, 5.621, 23.116], [0.103, 1.316, 24.859], [4.044, 1.326, 24.842], [6.074, 3.754, 24.675], [2.069, 3.756, 24.686], [0.059, 4.363, 25.962], [4.081, 4.361, 25.962], [6.074, 6.426, 27.202], [2.071, 6.322, 27.44]]}}], "notes_on_the_results": {"notes": ["in cells 1 and 2 the two interfaces together are rich in the semiconductor's anions, as the search could choose among a face's endings and add atoms; a real contact with fewer to draw on could have another barrier", "a negative interface energy may mean that the two crystals gain by reacting, or may come from where a free chemical potential was put in its range. The barrier is that of the arrangements found, and another search could give a different one", "the search could add or remove atoms at the chemical potentials given, as if from a reservoir, and the interface energy includes what that gained; had the two crystals been their only source, with pure elements left over, the same cells would give 0.13 J/m², or less if those elements reacted in turn"]}, "run_times": ["structure search with the learned potential PET-MAD, 3 runs (107 to 158 atoms): 314 to 777 s each on 16 vCPUs (AMD EPYC, Intel Xeon).", "r²SCAN relaxation in our DFT code, 2 runs (116 to 158 atoms): 144 to 286 s each on 16 vCPUs (AMD EPYC).", "r²SCAN single point in our DFT code (158 atoms): 606 s on 16 vCPUs (AMD EPYC).", "r²SCAN single point in our DFT code (116 atoms): 170 s on 16 vCPUs (Intel Xeon)."]}